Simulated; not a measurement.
{"formula": "CuCrF6", "space_group": "R-3", "property": "electronic permittivity and Born charges", "method": {"name": "HSE06 perturbation theory, with the ions held, on the structure from r²SCAN+U (U = 1 eV on Cr), in its magnetic order", "program": "dft", "known_error": "In our tests of HSE06 on 15 magnetic insulators, beside four in which it gave no value or didn't finish, the electronic permittivity was typically 6% from the measured one, and no crystal's mean error was much over 10%, except in two compounds of Eu, whose values were 20 and 51% too high."}, "notes": ["The indices and the reflectance, at normal incidence, hold well below the gap and above the vibrations, and the polarisability is by Clausius and Mossotti's relation. A single permittivity is a mean over directions, and the single index and the reflectance follow from the mean electronic permittivity. The principal indices are listed lowest first, and the birefringence is their spread.", "Tensors have x along a and y in the plane of a and b, and a Born tensor is that of the atom at its site's listed position, with a row for each direction of the field.", "The structure's stability wasn't tested in HSE06.", "The remaining notes are on the crystal's structure and ground state.", "r²SCAN+U can choose the wrong magnetic order, or give one to a crystal that really has none."], "caution": "Some of these results are doubtful; see the notes after them.", "values": {"electronic_permittivity": 4.88, "refractive_index": 2.21, "principal_refractive_indices": [2.162, 2.162, 2.302], "birefringence": 0.14, "reflectance_below_the_gap": 0.142, "electronic_polarisability_Å3_per_formula_unit": 11.9, "electronic_permittivity_tensor": [[4.68, 0, 0], [0, 4.68, 0], [0, 0, 5.3]], "born_charges_e": [{"site": "Cu", "mean": 3.35, "tensor": [[3.21, -0.15, 0], [0.15, 3.21, 0], [0, 0, 3.62]]}, {"site": "Cr", "mean": 3.1, "tensor": [[2.93, 1.43, 0], [-1.43, 2.93, 0], [0, 0, 3.45]]}, {"site": "F", "mean": -1.07, "tensor": [[-1.16, -0.76, 0.79], [-0.33, -0.88, 0.38], [0.62, 0.68, -1.18]]}]}, "structure": {"cell": {"a": 4.824, "c": 13.17}, "sites": [["Cu", "3a", 0, 0, 0], ["Cr", "3b", 0, 0, 0.5], ["F", "18f", 0.0034, 0.3616, 0.2492]], "relaxed_in": "r²SCAN+U (U = 1 eV on Cr)", "starting_structure": "a calculated one, made by putting other elements into a structure from the Materials Project or the Crystallography Open Database and relaxing it with the learned potential PET-OMat"}, "ground_state": {"method": "r²SCAN+U", "program": "dft", "energy_above_hull_meV_per_atom": 0, "magnetic_order": "ferrimagnetic"}, "notes_on_the_results": {"notes": ["Where the gap without exact exchange is narrow or closed, as it is here, HSE06's electronic permittivity can be far off.", "The remaining notes are on the crystal's structure and ground state.", "The crystal has moments on Cu, which has no U, and in our tests on such compounds the gap in r²SCAN+U was typically a third of HSE06's."]}, "run_times": {"this_property": ["HSE06 single point (8 atoms, 98 k-points, spin-polarised): 14 s on 16 vCPUs (AMD EPYC).", "HSE06 DFPT permittivity and Born charges with their ground state (8 atoms, 98 k-points, further k-points of its own for the field's response, spin-polarised): 2.6 min on 16 vCPUs (AMD EPYC).", "Together these used 45 vCPU-minutes."]}}